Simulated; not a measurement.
{"series": "Capture at the levels of Si_Al–Y_Al in α-Al₂O₃", "what_changes": "the charge", "about": "These values are gathered from the members' own records, and the series may have further members that aren't given here. A pair of members is compared in the methods that have both. The methods disagree on it if two put it in opposite orders, each by more than any stated margin, and it's otherwise too close to tell if one is within that margin. Signs are counted likewise. A percentage is null where the mean size is within the margin. Agreement between methods doesn't show that they're right.", "quantities": [{"quantity": "the level above the valence band, in eV", "methods_and_checks": ["DFT, in supercells of 120 to 224 sites, with the screened hybrid HSE06, r²SCAN with 1/ε∞ of exact exchange (DD-r²SCAN), the middle-range hybrid HISS and plain r²SCAN. Each has its own band edges and its own curves, along the line between the two charges' minima. A small v is a vacancy. HSE06's levels passed their lab check, missing 55 measured ones, mostly in Si, Ge and GaN, by 0.13 eV on average (10% of the gap), while HISS's and r²SCAN's failed it. HSE06's differences within a host missed by 0.14 eV, nearly their own mean size, its only three in oxides were about 0.4 eV too shallow, and no gate oxide or silicon nitride was checked."], "members": [{"member": "(+1/0)", "note": "0 is never the stable charge.", "HSE06": 7.3, "DD-r²SCAN": 8.26, "HISS": 7.93, "r²SCAN": 6.46}, {"member": "(0/-1)", "note": "0 is never the stable charge.", "HSE06": 5.96, "DD-r²SCAN": 7.16, "HISS": 6.69, "r²SCAN": 5.29}, {"member": "(-2/-3)", "note": "-2 is never the stable charge. Its own record has further notes. In Si_Al–Y_Al(-2), Si has left its site.", "HSE06": 7.29, "DD-r²SCAN": 8.49, "HISS": 7.99, "r²SCAN": 6.64}], "agreement": {"margin": 0.03, "all methods": {"on_each_member's_sign": {"disagree": 0}, "on_each_pair's_order": {"disagree": 0}}, "DD-r²SCAN against HSE06": {"on_each_member's_sign": {"disagree": 0}, "on_each_pair's_order": {"disagree": 0}, "mean_difference": 1.12, "mean_absolute_difference_as_percent_of_the_mean_size": 16.4, "mean_absolute_difference_in_changes_between_members_as_percent_of_their_mean_size": 17.9}, "HISS against HSE06": {"on_each_member's_sign": {"disagree": 0}, "on_each_pair's_order": {"disagree": 0}, "mean_difference": 0.687, "mean_absolute_difference_as_percent_of_the_mean_size": 10.0, "mean_absolute_difference_in_changes_between_members_as_percent_of_their_mean_size": 7.5}, "r²SCAN against HSE06": {"on_each_member's_sign": {"disagree": 0}, "on_each_pair's_order": {"disagree": 0}, "mean_difference": -0.72, "mean_absolute_difference_as_percent_of_the_mean_size": 10.5, "mean_absolute_difference_in_changes_between_members_as_percent_of_their_mean_size": 14.2}}}, {"quantity": "the mean of the two charges' relaxation energies, in eV", "methods_and_checks": ["DFT, in supercells of 120 to 224 sites, with the screened hybrid HSE06, r²SCAN with 1/ε∞ of exact exchange (DD-r²SCAN), the middle-range hybrid HISS and plain r²SCAN. Each has its own band edges and its own curves, along the line between the two charges' minima. A small v is a vacancy. These missed their lab check: 20 in HSE06, mostly in GaN, were too large by 0.17 eV on average (53% of their mean), as an offset and not a factor, though changes within a host were good to 28%."], "members": [{"member": "(+1/0)", "note": "0 is never the stable charge. HSE06's, DD-r²SCAN's, HISS's and r²SCAN's rest on an extended curve.", "DD-r²SCAN": 3.61, "HISS": 3.62}, {"member": "(0/-1)", "note": "0 is never the stable charge.", "HSE06": 1.8, "DD-r²SCAN": 1.91, "HISS": 1.92, "r²SCAN": 1.75}, {"member": "(-2/-3)", "note": "-2 is never the stable charge. Its own record has further notes. In Si_Al–Y_Al(-2), Si has left its site.", "HSE06": 1.58, "DD-r²SCAN": 1.74, "HISS": 1.75, "r²SCAN": 1.54}]}, {"quantity": "the classical barrier to capturing an electron, in eV, where the level is in the gap and the curves give one under 2.5", "methods_and_checks": ["DFT, in supercells of 120 to 224 sites, with the screened hybrid HSE06, r²SCAN with 1/ε∞ of exact exchange (DD-r²SCAN), the middle-range hybrid HISS and plain r²SCAN. Each has its own band edges and its own curves, along the line between the two charges' minima. A small v is a vacancy. These missed their lab check: half of 16 in HSE06 were 0.12 to 2.3 eV where the measured activation energy is under 0.09, so a high one doesn't show that the real capture is slow."], "members": [{"member": "(+1/0)", "note": "0 is never the stable charge. HSE06's, DD-r²SCAN's, HISS's and r²SCAN's rest on an extended curve."}, {"member": "(0/-1)", "note": "0 is never the stable charge.", "HSE06": 0.01, "HISS": 0.07, "r²SCAN": 0.0}, {"member": "(-2/-3)", "note": "-2 is never the stable charge. Its own record has further notes. In Si_Al–Y_Al(-2), Si has left its site.", "DD-r²SCAN": 0.01, "HISS": 0.02}]}]}